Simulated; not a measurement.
{"formula": "Ti4Nb3", "space_group": "P2_1/m", "property": "electric field gradients and quadrupole couplings", "method": {"name": "r²SCAN", "program": "dft", "known_error": "In our tests on 74 crystals, none a known magnet or with a U, 83 quadrupole couplings lay typically 10% from the measured ones, but small ones can be far off, and in four salts with nearly degenerate d orbitals Fe's Mössbauer splittings were mostly 1.6 to 3 times too large."}, "notes": ["The gradients are for atoms at rest. Vzz is the tensor's principal value of largest size. A coupling is the size of eQVzz/h, for the isotope's tabulated quadrupole moment Q (Stone, IAEA, INDC(NDS)-0833, 2021). A site's number counts its element's sites in the structure's order.", "The gradients are those of the magnetic state, whose order, uneven filling of the orbitals or slight distortion can give a site a gradient or an asymmetry that the structure's symmetry forbids. Where it makes a site's atoms differ, the largest is given. An NQR line leaves out the hyperfine field of that order, which would split it.", "The remaining notes are on the crystal's structure and ground state.", "r²SCAN can give a metal moments that are too large, or that the real one lacks, and can choose the wrong order."], "caution": "Some of these results are doubtful; see the notes after them.", "structure": {"cell": {"a": 7.349, "b": 4.477, "c": 8.149, "beta": 112.81}, "sites": [["Ti", "2e", 0.0835, 0.25, 0.1059], ["Ti", "2e", 0.2203, 0.25, 0.8196], ["Ti", "2e", 0.654, 0.25, 0.9584], ["Ti", "2e", 0.9386, 0.25, 0.3885], ["Nb", "2e", 0.3572, 0.25, 0.5381], ["Nb", "2e", 0.5067, 0.25, 0.254], ["Nb", "2e", 0.7946, 0.25, 0.6729]], "relaxed_in": "r²SCAN", "starting_structure": "a calculated one from the Open Quantum Materials Database"}, "values": {"sites": {"Ti1": {"Vzz_1e21_V_per_m2": -0.73, "asymmetry": 0.17, "isotope": "49Ti", "quadrupole_coupling_size_MHz": 4.35, "highest_NQR_line_MHz": 0.929}, "Ti2": {"Vzz_1e21_V_per_m2": 1.21, "asymmetry": 0.92, "isotope": "49Ti", "quadrupole_coupling_size_MHz": 7.22, "highest_NQR_line_MHz": 1.41}, "Ti3": {"Vzz_1e21_V_per_m2": -1.58, "asymmetry": 0.52, "isotope": "49Ti", "quadrupole_coupling_size_MHz": 9.42, "highest_NQR_line_MHz": 1.96}, "Ti4": {"Vzz_1e21_V_per_m2": -1.44, "asymmetry": 0.88, "isotope": "49Ti", "quadrupole_coupling_size_MHz": 8.58, "highest_NQR_line_MHz": 1.68}, "Nb1": {"Vzz_1e21_V_per_m2": -3.6, "asymmetry": 0.72, "Vzz_axis": "at 87° to its shortest bond (to Nb)", "isotope": "93Nb", "quadrupole_coupling_size_MHz": 27.9, "highest_NQR_line_MHz": 4.44}, "Nb2": {"Vzz_1e21_V_per_m2": -5.67, "asymmetry": 0.87, "Vzz_axis": "at 88° to its shortest bond (to Nb)", "isotope": "93Nb", "quadrupole_coupling_size_MHz": 43.8, "highest_NQR_line_MHz": 6.84}, "Nb3": {"Vzz_1e21_V_per_m2": -3.85, "asymmetry": 0.97, "isotope": "93Nb", "quadrupole_coupling_size_MHz": 29.8, "highest_NQR_line_MHz": 4.56}}}, "ground_state": {"method": "r²SCAN", "program": "dft", "energy_above_hull_meV_per_atom": 53, "magnetic_order": "antiferromagnetic", "kind_of_order_is_decided_in_this_method": false}, "notes_on_the_results": {"notes": ["By Löwdin's projections, Nb1's d orbitals hold 4.53 electrons, and dxy + dx²−y² − (dxz + dyz)/2 − dz² is +0.03, with z along the axis of Vzz; Nb2's d orbitals hold 4.55 electrons, and dxy + dx²−y² − (dxz + dyz)/2 − dz² is +0.05, with z along the axis of Vzz; Nb3's d orbitals hold 4.53 electrons, and dxy + dx²−y² − (dxz + dyz)/2 − dz² is +0.02, with z along the axis of Vzz. These counts move charge from anions to cations, so they compare only between sites with like neighbours, and to about 0.03 electron. A positive imbalance makes Vzz more positive, but uneven p orbitals, which aren't counted, often outweigh it.", "At Ti1, Ti2, Ti3 and Ti4, a coarser mesh of k-points may change the gradient by up to a quarter, or by 0.04 × 10²¹ V/m² where it is small.", "Where the asymmetry is near 1, Vzz's sign and axis say little.", "The remaining notes are on the crystal's structure and ground state.", "The magnetic order is undecided, since the lowest states are too close to rank with confidence."]}, "run_times": {"this_property": ["r²SCAN single point with electric field gradients, 2 runs (28 atoms, spin-polarised): 86 s (120 k-points) and 2.3 min (216 k-points) on 16 vCPUs (AMD EPYC).", "r²SCAN single point (28 atoms, 192 k-points, spin-polarised): 2.5 min on 16 vCPUs (AMD EPYC).", "Together these used 1.7 vCPU-hours."]}}